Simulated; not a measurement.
{"film": "amorphous In–Zn oxide (In:Zn = 1:2)", "defect": "one added H", "method": "Plane-wave PAW DFT in VASP 6.6.1, with the potentials In_d, Ga_d_GW, Zn, O and H, at 450 eV, in a periodic amorphous cell of about 72 metal atoms, made self-consistent at the one k-point (¼, ¼, ¼). Each run begins with a rough one in PBEsol, which in a charged cell gives a BRMIX warning, as it starts from neutral atoms. Every run is a single point at a structure that r²SCAN relaxed in our DFT code, in a cell that a learned potential had quenched. A defect's structure is a minimum from a search about one site. It needn't be the lowest there, nor its charge the stable one. The cell has one defect for about 100 O, and a uniform background cancels any charge. Its O are matched to the perfect film's by the least movement, which also names any vacant site, and a distance from the defect is from the nearest of that site and its H. r²SCAN and LAK are meta-GGAs, and HSE06 is a screened hybrid. A shift is a core electron's binding energy, as XPS sees it, less its element's mean in the perfect cell. An initial-state shift has no hole, and is that of the depth of r²SCAN's 1s level, for the metals too. A shift with the hole comes from the cost in total energy of taking an electron from one atom's O 1s, In 3d, Ga 2p or Zn 2p shell and out of the cell, while the valence electrons relax, without spin, and the atoms and the other core electrons are held. That cost less the 1s level's depth is set against its mean over eight O, or two atoms of that metal, drawn at random from the perfect cell, and the difference is added to the initial-state shift. A defect's cell is aligned with the perfect one on the levels of the half of the atoms that lie furthest from the defect. The atoms described are any hydroxyl's O, the nearest metal to any H on metal and, where electrons are trapped, the nearby metal or pair of metals whose spheres gain most s electrons in r²SCAN. Beside an H, those must also match the metals that hold the electrons in our DFT code. If that leaves no O or no metal, the most changed one is added, which is that within 4 Å whose 1s level the defect moves most, up or down. In, Ga and Zn count as bonded to O within 2.65, 2.35 and 2.5 Å, and to H within 2.45, 2.2 and 2.25, and H to O within 1.3.", "film's_making": "The film is modelled by 7 cubic, periodic and stoichiometric cells of 156 atoms, with no surface and no hydrogen of their own. A learned potential cooled each from a melt, at 10 K/ps from 1,900 to 700 K, at no pressure. 1 more of this film's cells was dropped for beginning to crystallise. r²SCAN relaxed the cells to zero pressure, though a cube keeps a shear stress of about 1 GPa, and aged them: it put a vacancy (neutral, and +2) or a proton at each O, or a hydride beside each metal atom, relaxed, undid that and relaxed again, and kept any form that was over 0.04 eV lower with no O–O or metal–metal bond. A wider search can still find lower ones. A sputtered or ALD film isn't made so, and its structure may differ.", "known_errors": "An initial-state shift can have the wrong sign beside a defect: in our first 450 or so defects, r²SCAN's hole added 0.4 to 1.0 eV at a hydroxyl, and took 0.3 to 1.0 eV from a metal with trapped electrons, 0.2 ± 0.1 from a hydride's metal and 0.1 ± 0.2 from an O beside a vacancy. Beside a charged defect that was alone, with no free carriers, the shifts would be roughly 0.2 eV higher for each positive charge and lower for each negative one, which can be 100% of them, and that isn't added. The few drawn atoms leave the zero of the shifts with a hole unsure by about 0.04 eV, or 8% of a shift of 0.5 eV. In five defects' cells, a cutoff of 600 eV or four k-points moved r²SCAN's shifts by at most 0.01 eV, or 2% of their mean size. Between gases, such shifts were within about 5% of those of PySCF with all electrons, though each metal had only two or three gases. No larger cell was tried, and no second code has repeated a film.", "lab_check": "Against hydroxyls' measured O 1s shifts in eight crystalline hydroxides and oxyhydroxides, r²SCAN's were 14% (0.16 eV) off on average, mostly too small, which passes our bar of 25%. LAK's and HSE06's were 12% off. In amorphous InGaZnO₄, ZnGa₂O₄ and ZnAl₂O₄, seven separations of O 1s from a metal's line, less the same in that metal's own oxide, were 92% (0.23 eV) off in r²SCAN, which misses that bar, though the sources themselves scatter by 0.1 to 0.3 eV. The shifts of metal–metal bonds in GaSe and InSe had the right sign and were 33% too small, but are too few for a test. No shift at a vacancy or a hydride was checked.", "series": "XPS shifts: added H atoms in amorphous In–Zn oxide (In:Zn = 1:2)", "cell": {"name": "cell 3, site 80", "atoms_with_no_defect": "In24 Zn48 O84", "side_Å": 12.44, "film's_density_g/cm³": 6.17}, "charge": "−1", "hydrogen_is": "a hydroxyl", "atoms_within_4_Å_of_the_defect_or_described_below,_by_their_numbers_in_this_cell,_xyz_in_Å": "H 156: 0.00 0.00 0.00; O 118: -0.06 -0.95 -0.32; O 144: 0.28 1.57 0.29; Zn 62: -0.36 1.51 -1.59; Zn 53: 1.98 -1.33 -0.29; Zn 70: -0.35 -1.95 1.48; Zn 32: -0.60 1.18 2.17; Zn 29: -1.18 -1.44 -1.88; O 155: -0.50 -0.61 2.85; O 132: 1.65 -1.92 1.55; O 80: -2.18 1.76 1.21; O 83: 2.94 0.26 -0.82; Zn 56: -3.01 0.78 -0.22; In 22: 2.47 1.96 0.52; O 152: 1.05 1.54 -2.82; Zn 41: -1.04 3.24 0.21; O 101: -2.99 -0.74 -1.49; O 115: -2.23 1.87 -1.80; Zn 54: 1.69 -0.71 3.04; O 99: 2.18 1.24 2.70; O 81: -0.96 -0.42 -3.53; O 86: -0.71 -3.29 -1.87", "about_this_form": ["In r²SCAN this form's highest filled level lies over the conduction edge or within 0.3 eV of it, so in a larger cell the band may take its electrons.", "Its H is bonded as at charge +1, and metals nearby trap the two further electrons. Except in Ga-rich films with no In, such forms nearly always lie over their site's form at +1 in HSE06, even with the Fermi level at the conduction edge.", "The film doesn't go back once this defect is undone, so its changes include a lasting rearrangement."], "atoms": [{"line": "O 1s of atom 118", "is": "a hydroxyl's O", "neighbours_(and_how_many_O_each_metal_has)": "Zn at 1.98 Å (4 O), Zn at 2.07 Å (4 O), Zn at 2.08 Å (4 O); H at 1.003 Å", "from_the_defect_Å": 1.0, "in_the_perfect_film": "Zn at 1.95 Å (4 O), Zn at 1.97 Å (4 O), Zn at 2.00 Å (4 O), Zn at 2.02 Å (4 O)", "moved_from_there_Å": 0.21, "initial-state_shift_in_r²SCAN_eV": 0.97, "of_which_the_change_from_the_perfect_film_eV": 0.85, "shift_with_the_hole_eV": {"r²SCAN": 1.55, "LAK": 1.66, "HSE06": 1.57}}, {"line": "In 3d of atom 22", "is": "a metal with a share of the trapped electrons", "neighbours": "O at 2.21, 2.24, 2.31 and 2.33 Å; nearest metal In at 3.16 Å", "from_the_defect_Å": 3.2, "in_the_perfect_film": "O at 2.08, 2.14, 2.16, 2.17 and 2.20 Å; nearest metal Zn at 3.09 Å", "moved_from_there_Å": 0.24, "s_electrons_gained_in_r²SCAN": 0.2, "initial-state_shift_in_r²SCAN_eV": 0.34, "of_which_the_change_from_the_perfect_film_eV": -0.09, "shift_with_the_hole_eV": {"r²SCAN": -0.58, "LAK": -0.62, "HSE06": -0.69}}], "other_atoms_within_4_Å": {"columns": "the atom (and its neighbours), its distance from the defect in Å, its initial-state shift in r²SCAN, and the change in that from the perfect film, in eV", "rows": ["O 144 (InZn3) 1.62 0.11 0.09", "Zn 62 (3 O, was 4 O) 2.22 1.06 0.90", "Zn 53 (4 O) 2.40 0.20 0.23", "Zn 70 (4 O) 2.48 0.08 0.13", "Zn 32 (4 O) 2.54 -0.07 0.25", "Zn 29 (4 O) 2.65 0.05 0.30", "O 155 (Zn4) 2.95 0.05 0.12", "O 132 (InZn3) 2.96 -0.31 0.15", "O 80 (Zn4) 3.05 -0.05 0.09", "O 83 (In2Zn2) 3.06 0.52 -0.07", "Zn 56 (4 O) 3.11 0.18 0.10", "O 152 (InZn3) 3.38 0.23 0.27", "Zn 41 (5 O, was 6 O) 3.41 0.36 0.40", "O 101 (InZn3) 3.42 -0.05 0.07", "O 115 (Zn4, was Zn5) 3.43 0.29 0.30", "Zn 54 (5 O) 3.55 -0.20 0.03", "O 99 (In2Zn2) 3.68 0.35 -0.15", "O 81 (Zn4) 3.68 0.10 0.28", "O 86 (Zn4) 3.85 0.35 0.07"]}, "initial-state_shifts_in_r²SCAN_of_the_cell's_83_O_other_than_a_hydroxyl's": {"mean_change_from_the_perfect_film_of_the_11_within_4_Å_eV": 0.11, "greatest_eV": {"here": 0.52, "at_the_same_sites_in_the_perfect_film": 0.63}, "number_over_+0.8_eV": {"here": 0, "at_the_same_sites_in_the_perfect_film": 0}}, "rough_addition_to_the_shifts_beside_the_defect_if_it_were_alone,_with_no_background_or_free_carriers,_as_a_point_charge_in_the_film's_calculated_static_permittivity_eV": -0.19, "mean_seconds_for_one_hole_on_16_vCPUs,_with_the_last_two_starting_from_r²SCAN's_orbitals": {"the start in PBEsol": 284, "r²SCAN": 594, "LAK": 664, "HSE06": 2364}, "run_times": ["r²SCAN ground state, with core levels and field gradients, in VASP, 2 runs (156 to 157 atoms): 592 to 632 s each on 16 vCPUs (AMD EPYC, Intel Xeon).", "single points with a core hole in r²SCAN, then LAK, then HSE06, in VASP, 2 runs (157 atoms): 3,890 to 3,925 s each on 16 vCPUs (AMD EPYC, Intel Xeon).", "LAK ground state, with core levels and field gradients, in VASP (157 atoms): 530 s on 16 vCPUs (Intel Xeon).", "HSE06 ground state, with core levels and field gradients, in VASP (157 atoms): 1,674 s on 16 vCPUs (Intel Xeon)."]}